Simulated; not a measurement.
{"material": "A free film of anatase (I4₁/amd) TiO2 with (100) faces, 4 layers of cations thick, at its crystal's own lattice, bare", "series": ["A free film of anatase (I4₁/amd) TiO2 with (100) faces, at its crystal's own lattice, bare. What changes is the thickness."], "method": "Plane-wave PAW DFT in VASP 6.6.1, with static nuclei and a 600 eV cutoff, on a neutral periodic film of Ti8O16 with 14 Å of vacuum and a dipole correction. It was cut from the crystal's r²SCAN+rVV10 structure (indexed on a cell of 3.775, 3.775 and 9.530 Å at 90.0°, 90.0° and 90.0°), with a face of 3.775 × 9.530 Å at 90.0°. Energies are on a 3×1 k-mesh that is shifted off Γ. Levels are on a 4×2 one with Γ, which can miss a band's edge, and so are HSE06's energies, as differences from r²SCAN+rVV10's. One-shot HSE06 is HSE06's energy and levels on r²SCAN+rVV10's orbitals, without self-consistency. There is no vibrational energy, substrate or electrode. The learned potential PET-MAD, with an electrostatic term of ours, relaxed 208 arrangements of a face on 1 cut between the layers of cations, with the inside held, and then 10 whole films. With its steps, r²SCAN+rVV10 relaxed 1 structure. No larger cell was searched, and no other phase unless the film fell into it. Every atom was free, with no symmetry. The other functionals' values are single points on that structure and on its crystal's. By our own marks, a film keeps its phase if at most a twentieth of its middle layers' bonds break, as few are new, and as vectors they lie within 0.35 Å of the crystal's on average. A bond that moves by over 1.2 Å counts as broken.", "known_errors": ["r²SCAN+rVV10's bare surface energies, as means over Wulff shapes, against 17 measured on oxides, nearly all by calorimetry on powders: 28% off on average (our mark is 25%), and 7 are too large in size; the changes between them are 79% off (mark 50%), and 37 of 49 go the right way. This missed our marks. The measurements disagree too: monoclinic ZrO2 has 3.45 J/m² by its heat of solution (Radha et al., 2009), and 1.93 by that of adsorbing water (Drazin and Castro, 2015).", "r²SCAN+rVV10's shifts of the outer atoms, against 18 from diffraction on TiO2, Al2O3, MgO and ZnO: 64% off on average (our mark is 40%), and 12 are too large in size; 16 of 18 have the right sign. This missed our marks.", "The crystals' ionisation energies in HSE06, one-shot or self-consistent, against 9 from photoemission on oxides and GaN: 7% off on average (our mark is 10%), and 3 are too large in size; the changes between them are 71% off (mark 50%), and 24 of 27 go the right way. This missed our marks.", "A search with twice the effort, from another seed, found a lower form, by over 0.02 J/m², in 0 of 40 bare films that keep their phase. The largest gain was 0.00 J/m², or 0% of their mean surface energy.", "The records give the forms so found, but a film with no such start may have missed as much.", "In PBEsol, Quantum ESPRESSO's energies for each area differ from VASP's by 1.1% on average, in 82 of our bare films.", "On average over the 83 of our bare TiO2 films that had both, one-shot HSE06 differs from self-consistent HSE06 by 1.2% in the energy for each area, -0.04 eV (-0.4%) in the ionisation energy and +0.40 eV (+10.1%) in the gap.", "All these functionals put the anatase, brookite and α-PbO₂-type crystals under rutile, but calorimetry has the first two 27 and 7 meV per cation over it (Ranade et al., 2002), so comparisons of TiO2's phases are biased against rutile."], "thickness_at_the_crystal's_density_nm": 0.75, "r²SCAN+rVV10_phase": "Of the 24 bonds that its middle has as cut, it has broken 0, and it has made 0 new. As vectors they lie 0.13 Å from the crystal's. The coordination there is 5.6. So it keeps its phase.", "energies": {"about": "The film's energy over that of its crystal, for the area of its two faces, so it's their mean.", "surface_energy_J_per_m2": {"r²SCAN+rVV10": 0.904, "r²SCAN": 0.726, "PBEsol": 0.632, "LDA": 0.831, "one-shot HSE06": 0.624, "HSE06": 0.634, "spread_as_percent_of_the_main_value": 31}, "the_compound's_usual_phase": "rutile (P4₂/mnm)", "the_film's_energy_over_that_phase's_crystal_meV_per_cation": {"r²SCAN+rVV10": 503.0, "r²SCAN": 365.1, "PBEsol": 291.1, "LDA": 430.3, "one-shot HSE06": 259.5, "HSE06": 264.4}, "its_own_crystal's_part_of_that_meV_per_cation": {"r²SCAN+rVV10": -4.3, "r²SCAN": -42.5, "PBEsol": -63.4, "LDA": -35.8, "one-shot HSE06": -90.5, "HSE06": -91.7}}, "r²SCAN+rVV10_stress": {"about": "The film's stress beyond its crystal's, as the mean of its two faces. It's positive where a face would shrink, and x is along the cell's first axis.", "surface_stress_N_per_m": {"xx": 1.66, "yy": 0.15, "xy": 0.0}}, "levels_eV": {"the_top's_vacuum_over_the_bottom's": {"r²SCAN+rVV10": 0.0, "r²SCAN": 0.0, "PBEsol": 0.0, "LDA": 0.0, "HSE06": 0.0}, "about_the_edges": "Against the vacuum beside each face. The film's own edges are its last filled and first empty levels, wherever in the film they lie. The crystal's edges are those of the bulk, placed by the mean potential at the middle layers' cations, so they leave out surface states and confinement.", "the_film's_own_edges": {"r²SCAN+rVV10": {"top": {"ionisation_energy": 7.5, "electron_affinity": 4.68}, "bottom": {"ionisation_energy": 7.5, "electron_affinity": 4.68}, "gap": 2.82}, "one-shot HSE06": {"top": {"ionisation_energy": 8.2, "electron_affinity": 3.86}, "bottom": {"ionisation_energy": 8.2, "electron_affinity": 3.86}, "gap": 4.34}, "HSE06": {"top": {"ionisation_energy": 8.21, "electron_affinity": 4.25}, "bottom": {"ionisation_energy": 8.21, "electron_affinity": 4.25}, "gap": 3.95}}, "the_crystal's_edges": {"r²SCAN+rVV10": {"top": {"ionisation_energy": 7.3, "electron_affinity": 4.75}, "bottom": {"ionisation_energy": 7.3, "electron_affinity": 4.75}, "gap": 2.55}, "one-shot HSE06": {"top": {"ionisation_energy": 7.99, "electron_affinity": 3.93}, "bottom": {"ionisation_energy": 7.99, "electron_affinity": 3.93}, "gap": 4.06}, "HSE06": {"top": {"ionisation_energy": 7.98, "electron_affinity": 4.31}, "bottom": {"ionisation_energy": 7.98, "electron_affinity": 4.31}, "gap": 3.67}}}, "r²SCAN+rVV10_structure": {"about": "Coordinations are Hoppe's effective ones, with their weighted bond lengths. An anion's charge is Bader's, with its hydrogens'. A face's anions are those down to 1.2 Å under its outer layer of cations.", "space_group_within_0.05_A": "Pmna", "its_cut_leaves_two_like_faces": true, "the_crystal": {"coordination": 6.0, "bond_A": 1.945, "bader_charge_e": 2.36, "anions": ["4 O on 3 cations at 1.95 Å, -1.18 e"]}, "layers_of_cations_from_the_top": {"coordination": [4.6, 5.6, 5.6, 4.6], "bond_A": [1.88, 1.942, 1.942, 1.88], "bader_charge_e": [2.27, 2.33, 2.33, 2.27]}, "spacings_between_them_A": [1.481, 2.293, 1.481], "their_changes_from_the_crystal's_percent": [-21.5, 21.5, -21.5], "each_face's_anions_and_any_foreign_ones_inside": {"top": ["2 O on 2 cations at 1.82 Å, -1.02 e", "2 O on 3 cations at 1.98 Å, -1.24 e"], "bottom": ["2 O on 2 cations at 1.82 Å, -1.02 e", "2 O on 3 cations at 1.98 Å, -1.24 e"]}, "cell_A": [[3.775, 0.0, 0.0], [0.0, 9.53, 0.0], [0.0, 0.0, 19.9]], "fractional_positions": {"O": "0.5008 0.7123 0.6490; 0.0008 0.5414 0.6482; 0.0007 0.9418 0.6447; 0.5007 0.3123 0.6444; 0.5007 0.0442 0.5539; 0.0007 0.2098 0.5536; 0.0007 0.7872 0.5441; 0.5007 0.4665 0.5436; 0.0006 0.9665 0.4563; 0.5006 0.2872 0.4558; 0.5006 0.7098 0.4463; 0.0006 0.5442 0.4460; 0.0006 0.8122 0.3556; 0.5006 0.4417 0.3552; 0.5006 0.0413 0.3517; 0.0006 0.2123 0.3510", "Ti": "0.0008 0.7527 0.6323; 0.5008 0.5012 0.6318; 0.0007 0.0024 0.5578; 0.5006 0.2516 0.5574; 0.0006 0.7516 0.4425; 0.5007 0.5023 0.4421; 0.0007 0.0011 0.3681; 0.5006 0.2527 0.3677"}}, "run_times": ["a crystal's r²SCAN+rVV10 relaxation in VASP, with steps from PET-MAD, 2 runs (6 atoms): 218 to 370 s each on 8 vCPUs (AMD EPYC, Intel Xeon).", "a search of the faces with the learned potential PET-MAD, 2 runs (24 atoms): 104 to 147 s each on 16 vCPUs (AMD EPYC).", "a film's r²SCAN+rVV10 relaxation in VASP, with steps from PET-MAD (24 atoms): 409 s on 16 vCPUs (Intel Xeon).", "a film's single points in VASP, in r²SCAN+rVV10, r²SCAN, PBEsol and the LDA, with Bader's charges by critic2 (24 atoms): 412 s on 16 vCPUs (AMD EPYC).", "a film's one-shot HSE06 single point in VASP, after one in r²SCAN+rVV10 (24 atoms): 474 s on 16 vCPUs (AMD EPYC).", "a film's HSE06 single point in VASP, after one in r²SCAN+rVV10 (24 atoms): 4,025 s on 32 vCPUs (AMD EPYC).", "a crystal's single points in VASP, in r²SCAN+rVV10, r²SCAN, PBEsol and the LDA, with Bader's charges by critic2, 3 runs (6 atoms): 139 to 302 s each on 8 vCPUs (AMD EPYC).", "a crystal's one-shot HSE06 single point in VASP, after one in r²SCAN+rVV10, 3 runs (6 atoms): 133 to 351 s each on 8 vCPUs (AMD EPYC).", "a crystal's HSE06 single point in VASP, after one in r²SCAN+rVV10, 2 runs (6 atoms): 2,179 to 2,556 s each on 32 vCPUs (AMD EPYC, Intel Xeon).", "a crystal's HSE06 single point in VASP, after one in r²SCAN+rVV10 (6 atoms): 1,172 s on 16 vCPUs (AMD EPYC).", "a crystal's r²SCAN+rVV10 relaxation in VASP, with steps from PET-MAD, 2 runs (12 to 24 atoms): 394 to 976 s each on 16 vCPUs (AMD EPYC, Intel Xeon)."]}